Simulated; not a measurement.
{"formula": "MgZnMnF6", "space_group": "P-31c", "property": "surface energy and band edges", "of": {"face": "(1 0 -1 0)", "termination": "ZnF2 (out of MgZnF4), with MgF2 (out of MgZnF4) at 1.43 Å and Mn2F4 at 2.94 Å beneath it as cut"}, "method": {"name": "r²SCAN+U (U = 1.7 eV on Mn) on a slab, with HSE06 for the band edges that are marked so", "program": "dft", "known_error": "Magnets with a gap are untested, and on ten faces of other crystals ionisation energies were on average 0.8 eV too low in r²SCAN and 0.4 eV off in HSE06, and up to 1.7 and 1.1 too low. No slab in those tests had a U."}, "notes": ["The slab was started in the crystal's magnetic order, and no other was tried at the face.", "The band edges are the crystal's own, and leave out the face's states in the gap.", "The moments are sizes, for each element's outermost atoms, however deep those lie. Each is within a sphere whose radius is about 0.4 of its atom's shortest bond, so a change in that bond at the face changes the value by that alone.", "The cut isn't flat, but goes round some atoms.", "The cut breaks 8.5 Mn–F (2.15 Å) and 8.5 Zn–F (2.03 Å) bonds per nm², for the two new faces together.", "With a U, the d or f electrons at a face may have several states, and no other was sought.", "The slab is bare and stoichiometric. A learned potential (PET-OMat) chose its cut and starting positions, from which r²SCAN+U relaxed it, with its middle held. A reconstruction may have been missed.", "The remaining notes are on the crystal's structure and ground state.", "In our tests on five chlorides and bromides, the gap in r²SCAN with a U was up to 1.5 eV too narrow. We have tested no fluoride, whose gap may be several eV too narrow.", "r²SCAN+U can choose the wrong magnetic order, or give one to a crystal that really has none."], "caution": "The crystal's structure or ground state is in some doubt; see the notes after the results.", "values": {"surface_energy_J_per_m2": 0.79, "ionisation_energy_eV": 6.43, "electron_affinity_eV": 2.35, "ionisation_energy_hse06_eV": 7.16, "electron_affinity_hse06_eV": 1.88, "gap_at_face_eV": 3.76, "filled_surface_states_above_valence_top_eV": 0.12, "empty_surface_states_below_conduction_bottom_eV": 0.2, "tensile_surface_stress_averaged_over_directions_N_per_m": -0.1, "outer_atoms_move_out_from_slab_middle_A": {"F": 0.04, "Zn": -0.23}, "moment_within_spheres_of_topmost_atoms_μB": {"Mn": 4.11}, "their_moment_within_spheres_in_the_crystal_μB": {"Mn": 4.31}}, "structure": {"cell": {"a": 5.161, "c": 9.139}, "sites": [["Mg", "2c", "1/3", "2/3", 0.25], ["Zn", "2d", "2/3", "1/3", 0.25], ["Mn", "2b", 0, 0, 0], ["F", "12i", 0.0067, 0.3462, 0.1329]], "relaxed_in": "r²SCAN+U (U = 1.7 eV on Mn)", "starting_structure": "a calculated one from the Alexandria database", "slab": {"atoms": 90, "thickness_A": 22.3, "surface_cell": {"a": 5.16, "b": 9.14, "gamma": 90.0}}}, "ground_state": {"method": "r²SCAN+U", "program": "dft", "energy_above_hull_meV_per_atom": 19, "magnetic_order": "antiferromagnetic", "kind_of_order_is_decided_in_this_method": false}, "notes_on_the_results": {"notes": ["Another cut of this face gives 0.85 J/m².", "The remaining notes are on the crystal's structure and ground state.", "The magnetic order is undecided, since the lowest states are too close to rank with confidence.", "The gap depends on the order: in r²SCAN+U and on the same k-points, another state, with a net moment of 5.0 μB per formula unit, has a gap that is 0.37 eV narrower."]}, "run_times": {"this_property": ["The learned potential PET-OMat, first guess at the structure, which DFT may not use (18 atoms): 8 s on 4 vCPUs (Intel Xeon).", "The learned potential PET-OMat, screening and relaxations of candidate slabs, 4 runs: from 84 s (at most 96 atoms, 1 face) to 5.2 min (at most 96 atoms, 11 faces) on 16 vCPUs, summing to 12 min.", "r²SCAN+U relaxation in a fixed cell, 10 runs (8 k-points, spin-polarised, cell with vacuum): from 30 s (54 atoms, 5 steps) to 2.3 min (90 atoms, 4 steps) on 16 vCPUs, summing to 13 min.", "r²SCAN+U single point, 17 runs (spin-polarised, cell with vacuum): from 11 s (54 atoms, 6 k-points) to 2.0 min (90 atoms, 8 k-points) on 16 vCPUs, summing to 15 min.", "r²SCAN+U single point, 3 runs (18 atoms, spin-polarised): from 24 s (48 k-points) to 33 s (72 k-points) on 4 vCPUs (Intel Xeon), summing to 88 s.", "r²SCAN+U single point with band energies, 5 runs (bands at 22 k-points, spin-polarised, cell with vacuum): from 3.4 min (90 atoms, 8 k-points) to 10 min (90 atoms, 12 k-points) on 16 vCPUs, summing to 27 min.", "r²SCAN+U single point with band energies, 2 runs (18 atoms, bands at 1 k-point, spin-polarised): 13 s (32 k-points) and 13 s (48 k-points) on 4 vCPUs (Intel Xeon).", "HSE06 single point (18 atoms, 32 k-points, spin-polarised): 21 s on 16 vCPUs (AMD EPYC).", "HSE06 single point, 5 runs (spin-polarised, cell with vacuum): from 2.1 min to 5.4 min (both of those: 54 atoms, 6 k-points) on 16 vCPUs, summing to 17 min.", "Together these used 23 vCPU-hours.", "These runs were for 5 cuts of its faces together."]}}